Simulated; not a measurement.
{"formula": "Ca2CuGa7", "space_group": "P4mm", "property": "relaxed structure and formation energy", "method": {"name": "r²SCAN", "program": "dft", "known_error": "On alloys and other crystals with few anions or none in our tests, it missed measured formation enthalpies by 0.05 eV per atom and volumes by 1.5% on average. Its competing phases and elements may have used any of our builds. Put on one zero, their energies agreed within 0.13 meV per atom in nine of ten, but about one magnetic run in fifty ended in another state."}, "notes": ["A learned potential took the relaxation's first steps, and DFT finished it. No distortion of lower symmetry was looked for, except any that an order of spins or orbitals brings, so the crystal may be unstable against one.", "The hull is built from a list of measured and predicted phases of these elements, in the same method. Most of those were relaxed by a learned potential and then loosely by DFT, which in a few left the potential's cell as it was.", "In our tests the cohesive energies of 22 transition metals missed by 0.4 eV per atom on average, and a compound carries its elements' errors in proportion.", "The states at the Fermi level are averaged over about 0.1 eV.", "A label such as Ca1 counts that element's sites, in the structure's order.", "The formation energy is relative to fcc Ca, fcc Cu and α-Ga."], "caution": "Some of these results are doubtful; see the notes after them.", "structure": {"cell": {"a": 4.146, "c": 10.996}, "sites": [["Ca", "1a", 0, 0, 0], ["Ca", "1b", 0.5, 0.5, 0.4883], ["Cu", "1a", 0, 0, 0.3768], ["Ga", "1a", 0, 0, 0.5947], ["Ga", "1b", 0.5, 0.5, 0.1073], ["Ga", "1b", 0.5, 0.5, 0.8827], ["Ga", "2c", 0.5, 0, 0.2522], ["Ga", "2c", 0.5, 0, 0.7415]], "relaxed_in": "r²SCAN", "before_relaxation": {"source": "a guess, made by putting other elements into another crystal's structure, and relaxing or resizing it with learned potentials", "space_group": "P4mm", "cell": {"a": 4.188, "c": 10.806}, "sites": [["Ca", "1a", 0, 0, 0], ["Ca", "1b", 0.5, 0.5, 0.4815], ["Cu", "1a", 0, 0, 0.3685], ["Ga", "1a", 0, 0, 0.5897], ["Ga", "1b", 0.5, 0.5, 0.1035], ["Ga", "1b", 0.5, 0.5, 0.8765], ["Ga", "2c", 0.5, 0, 0.2476], ["Ga", "2c", 0.5, 0, 0.7367]]}}, "values": {"formation_energy_eV_per_atom": -0.433, "energy_above_hull_meV_per_atom": 0, "cohesive_energy_eV_per_atom": 3.23, "band_gap_eV": 0.0, "states_at_fermi_level_per_eV_per_atom": 0.2, "unenhanced_sommerfeld_coefficient_mJ_per_K2_per_mol_of_atoms": 0.47, "density_g_per_cm3": 5.55, "volume_Å3_per_atom": 18.9, "magnetic_order": "none", "dimensions_of_bonding": 3, "is_polar": true, "nearest_neighbours_Å": {"Cu–Ga": 2.4, "Ga–Ga": 2.47, "Ca–Ga": 3.16}, "neighbours": {"Ca1": "16 Ga at 3.16 to 3.52 Å", "Ca2": "12 Ga (4 at 3.16, 4 at 3.32 and 4 at 3.47 Å) and 4 Cu at 3.18 Å", "Cu": "5 Ga (1 at 2.40 and 4 at 2.48 Å) and 4 Ca at 3.18 Å", "Ga1": "1 Cu at 2.40 Å, 4 Ga at 2.63 Å and 4 Ca at 3.16 Å", "Ga2 and Ga3": "5 Ga at 2.47 to 2.61 Å and 4 Ca at 3.16 to 3.20 Å", "Ga4": "2 Cu at 2.48 Å, 6 Ga (2 at 2.61 and 4 at 2.93 Å) and 4 Ca (2 at 3.32 and 2 at 3.46 Å) [distorted cuboctahedron]", "Ga5": "8 Ga (2 at 2.59, 2 at 2.63 and 4 at 2.93 Å) and 4 Ca (2 at 3.47 and 2 at 3.52 Å) [distorted cuboctahedron]"}, "lowest_mixture_of_other_formulas": [{"formula": "CaGa4", "space_group": "I4/mmm", "share_of_atoms": 0.5, "formation_energy_eV_per_atom": -0.422, "structure_is_from": "the Materials Project"}, {"formula": "CaCuGa3", "space_group": "Cmcm", "share_of_atoms": 0.5, "formation_energy_eV_per_atom": -0.424, "structure_is_from": "Alexandria"}], "energy_above_that_mixture_meV_per_atom": -10}, "notes_on_the_results": {"notes": ["Learned potentials relaxed some other structures of this formula and put them higher, and DFT didn't calculate them, so one may still be lower. The nearest is in space group P-4m2, and is estimated to lie about 10 meV per atom higher.", "The relaxed crystal is itself among the listed phases, one built by analogy with a form of Ca₂AuGa₇.", "No moments survive from a start with parallel spins."]}, "run_times": {"relaxation_and_ground_state": ["The learned potential PET-MAD, first guess at the structure, which DFT may not use (10 atoms): 21 s on 4 vCPUs (AMD EPYC).", "r²SCAN single point, 4 runs (10 atoms): from 10 s (196 k-points, light settings) to 21 s (432 k-points) on 4 vCPUs (AMD EPYC), summing to 63 s.", "r²SCAN relaxation (10 atoms, 196 k-points, 8 steps): 33 s on 4 vCPUs (AMD EPYC).", "r²SCAN relaxation (10 atoms, 432 k-points, 5 steps): 16 s on 16 vCPUs (AMD EPYC).", "r²SCAN single point with band energies (10 atoms, 256 k-points, bands at 115 k-points): 10 s on 16 vCPUs (AMD EPYC).", "Together these used 15 vCPU-minutes."]}}